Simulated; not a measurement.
{"step": "WOF4* → WOF3* + F*", "face": "tetragonal WSi₂(112)", "about": "Part of a network of reactions for the thermal atomic layer deposition of WSi2 on itself. The slab was cut from the crystal at rev-vdW-DF2's lattice (a = 3.226, c = 7.858 Å), and is 8.4 Å thick, with its lowest 57% of atoms held and Si outermost. In rev-vdW-DF2 it had the lowest surface energy of 19 endings of 9 low-index faces that aren't polar, each in its smallest cell, at chemical potentials midway between those of the film's equilibria with its two neighbouring solids. In rev-vdW-DF2's tests of this slab with Cl, CO and an adatom, a finer k-mesh than the energies' moved an energy of adsorption by up to 0.005 eV (0.3%), a wider cell (where the site was the same) by 0.04 eV (2.4%), and more held layers by 0.09 eV (5.5%), where the percentages are of those energies' mean size. Its outer atoms shift off their symmetric places, in patterns that lie within 0.02 eV a cell of one another. The film is taken to be this form of the crystal, though it may grow in another, or be amorphous.", "method": "Plane-wave PAW DFT in our DFT code. rev-vdW-DF2 made the structures and vibrations, from starts that learned potentials proposed, and r²SCAN+rVV10, optB88-vdW and RPBE are single points on those structures. optB88-vdW is close kin to rev-vdW-DF2, so their agreement shows little, and RPBE has no dispersion, so it binds large fragments too weakly. A star marks what is adsorbed. Each fragment is alone in its cell on a clean face, where a film that grows is crowded and rough. Energies are electronic, with no zero-point energy unless they say so. The slab is W24Si60, with its lowest 48 atoms held, in a cell of 1.24 nm² by 27.5 Å, with a dipole correction. Its k-mesh is 2×2 shifted for structures and 3×3 for energies, which are extrapolated from a Gaussian smearing of 0.2 eV. Each energy had a search for lower electronic states. rev-vdW-DF2's also tested for a magnet, and the other methods have spin only where it found one. Wavenumbers are with the slab held still, so by the reduced mass the stretch of a bond to one of its atoms is too low, by up to about half where that atom is much the lighter. Reactants and products are each at their lowest found, and apart, from runs that aren't among those timed here. For a metal complex that any cycle doses, a whole silane, H2, O2, O3 and N2O, that is only among the forms in which it lands from the gas. Free molecules and solids were relaxed in rev-vdW-DF2 too, in cells and meshes of their own, and each method has one cutoff for them and the slab. Atoms count as bonded within 1.22 times the sum of their covalent radii plus 0.1 Å, and hollows of different stacking aren't told apart.", "search": "The learned potential PET-MAD began 18 scans and 40 guesses with the bonds half made, and refined the lowest, which it also tried at 24 other places. Another learned potential climbed from 32 copies of the lowest tops. DFT tried 3 of the lowest paths, and a lower one may exist. Moves between sites and conformers are taken to be faster than the step. One calculator jumped between all these structures, which is the likely cause of any warning on its trajectory's energy.", "known_errors": ["Against 15 barriers of small molecules on Ru, Rh, Ir and NiAl, derived from measurements (three are those of functionals that match molecular beams, one of them RPBE), the mean absolute error was 0.41 eV (46% of the mean size) in rev-vdW-DF2, 0.50 (55%) in r²SCAN+rVV10, 0.35 (39%) in optB88-vdW and 0.16 (18%) in RPBE. On average rev-vdW-DF2 put the 7 from the gas 0.56 eV (77%) too low, the 5 splittings on the surface 0.29 eV (31%) too low and the 3 recombinations 0.28 eV (22%) too high. In rev-vdW-DF2, 29 differences between them of over 0.2 eV (0.87 on average) were 58% off, and 86% had the right sign. So rev-vdW-DF2 missed our pass mark (0.2 eV and 25%, with differences under 50% off and 85% right in sign). RPBE met it. Trends between faces are barely tested. No measured case had a halogen, a precursor or a large ligand, or was on Mo or a silicide.", "In all 26 whole reactions that were checked against tabulated enthalpies (of metal halides, carbonyls and RuO₄), all four methods put the way from the gaseous precursor to the film too far uphill, by a mean 1.6 to 1.9 eV a molecule (47% to 57% of the mean size). Their spread doesn't show this error, and how it's shared among the steps is unknown.", "A random 162 steps were searched again on PET-MAD alone, about three times as hard and from another seed. In rev-vdW-DF2 its top was over 0.1 eV lower (about 14% of a typical barrier) in 24, and that much higher in 11. Only 10 of the lower ones were converged saddles that lead to the products, and those were at most 0.5 eV lower.", "As a test of the program alone, VASP made r²SCAN+rVV10 single points on the same structures for 1099 steps of smaller fragments without spin. Its barriers differed from our DFT code's by a mean 0.004 eV (0.6% of their mean size), and by at most 0.03."], "outcome": "The top is a saddle that was converged on DFT's forces, with a negative curvature along its mode. DFT relaxations from its two sides gave the structures before and after it. Those could stop at 0.05 eV/Å, so either may be a shelf and no true minimum. The saddle's mode hardly changes the reacting W–F distance, so it's mainly another motion, such as a turn, a slide or an approach to the slab.", "top_above_the_reactants_eV": {"rev-vdW-DF2": 0.03, "r²SCAN+rVV10": -0.23, "optB88-vdW": 0.07, "RPBE": 0.45, "range": "0.68 eV, 349% of their mean size (0.30 eV without RPBE)"}, "top_above_the_free_molecule_eV": {"rev-vdW-DF2": -0.53, "r²SCAN+rVV10": -0.85, "optB88-vdW": -0.63, "RPBE": 0.43, "range": "1.28 eV, 210% of their mean size (0.32 eV without RPBE)", "signs": "differ, but only by RPBE's"}, "reaction_energy_eV": {"rev-vdW-DF2": -2.41, "r²SCAN+rVV10": -2.79, "optB88-vdW": -2.33, "RPBE": -1.87, "range": "0.92 eV, 39% of their mean size (0.46 eV without RPBE)", "signs": "agree"}, "rates": {"about": "By transition-state theory, at kT/h over the highest in free energy of the top and the two sides, with no tunnelling, diffusion or count of equivalent paths. Where two fragments meet, a constant is per site, and is to be multiplied by both coverages. The adsorbate's atoms vibrate harmonically on a rigid slab, with imaginary modes and those under 50 cm⁻¹ raised to that, which understates the entropy of what is loosely bound.", "°C": [200, 300, 400], "forward": {"rev-vdW-DF2_zero_point_change_to_the_top_eV": -0.03, "rev-vdW-DF2_prefactor_over_the_top_at_300_°C_per_s": "1.2e+12", "log10_rate_constant_per_s": {"rev-vdW-DF2": [12.1, 12.1, 12.1], "r²SCAN+rVV10": [13.0, 13.1, 13.1], "optB88-vdW": [11.6, 11.8, 11.8], "RPBE": [7.6, 8.4, 9.0], "range": [5.4, 4.7, 4.1], "range_without_RPBE": [1.4, 1.3, 1.3]}}, "backward": {"rev-vdW-DF2_zero_point_change_to_the_top_eV": -0.02, "rev-vdW-DF2_prefactor_over_the_top_at_300_°C_per_s": "1.8e+13", "log10_rate_constant_per_s": {"rev-vdW-DF2": [-12.5, -7.9, -4.8], "r²SCAN+rVV10": [-15.6, -10.3, -6.6], "optB88-vdW": [-12.1, -7.6, -4.5], "RPBE": [-11.2, -6.9, -3.9], "range": [4.4, 3.4, 2.7], "range_without_RPBE": [3.5, 2.7, 2.1]}}, "from_the_gas": {"about": "Of an ideal gas that is trapped at every collision, and then either leaves or takes this step, on 15 sites a nm².", "collisions_per_site_and_s_at_10_Pa": [4900.0, 4400.0, 4100.0], "log10_chance_per_collision": {"rev-vdW-DF2": [0.0, -0.1, -0.4], "r²SCAN+rVV10": [0.0, 0.0, 0.0], "optB88-vdW": [0.0, 0.0, -0.1], "RPBE": [-9.0, -8.1, -7.3], "range": [9.0, 8.1, 7.3], "range_without_RPBE": [0.0, 0.1, 0.4]}}}, "in_rev-vdW-DF2": {"apart": {"WOF4*": "W to 1 Si", "WOF3*": "W to 2 Si and 1 W; F to 1 Si; O to 1 Si", "F*": "F to 1 Si"}, "along_the_path": {"before": {"eV_against_the_top_on_the_structures_mesh": -0.11, "parting_W1–F2_Å": 2.15, "bonded": "W to 1 Si; F to 1 Si"}, "top": {"eV_against_the_top_on_the_structures_mesh": 0.0, "parting_W1–F2_Å": 2.22, "bonded": "W to 1 Si and 1 W; F to 1 Si (×2)"}, "after": {"eV_against_the_top_on_the_structures_mesh": -0.4, "parting_W1–F2_Å": 3.14, "bonded": "W to 3 Si and 1 W; F to 1 Si (×2)"}}, "at_the_top": {"bonds_to_the_slab_Å": {"W1–Si(s)": [3.04], "W1–W(s)": [3.31], "F2–Si(s)": [1.73], "F5–Si(s)": [2.2]}, "own_bonds_Å": {"W1–F2": 2.22, "W1–F3": 1.88, "W1–F4": 1.88, "W1–F5": 2.0, "W1–O6": 1.7}, "bader_charge_e": -1.02, "bader_charges_e": {"W1": 2.57, "F2": -0.85, "F3": -0.64, "F4": -0.63, "F5": -0.73, "O6": -0.74}, "work_function_eV": {"clean": 4.63, "with_it": 5.22}, "d_band_centre_of_the_bonded_atoms_when_clean_eV": -0.31, "moment_of_the_cell_μB": 0.54, "largest_move_of_a_slab_atom_Å": 0.28, "wavenumbers_cm-1": "55i 36 53 68 82 110 135 184 201 227 255 281 311 430 481 606 619 990", "structure_Å": "W1 0.00 0.00 2.16; F2 -1.57 -1.50 1.70; F3 -1.47 1.16 2.21; F4 1.16 1.46 2.40; F5 1.67 -0.99 1.68; O6 -0.09 -0.84 3.63; W(s) -0.04 0.20 -1.14; Si(s) -1.41 -1.58 -0.02; Si(s) 2.33 -0.74 -0.40"}}, "notes": ["WOF4* is taken as it lands from the gas, with no full bond from its W to the slab. A form with one may be much lower, and may be the one in which it lands on another face.", "The top's structure and vibrations were found without spin. Its single point has spin, which lowers it by 0.04 eV in rev-vdW-DF2.", "In r²SCAN+rVV10 the top lies below the reactants or the products, so the barrier is only the rise to the higher of those."], "run_times": ["a search for a fragment's poses with the learned potential PET-MAD (90 atoms): 1,081 s on 16 vCPUs (AMD EPYC).", "a search for a step's saddles with the learned potential PET-MAD (90 atoms): 2,298 s on 16 vCPUs (Intel Xeon).", "rev-vdW-DF2 search for a saddle and its ends in our DFT code, with the learned potential PET-MAD choosing the steps, 2 runs (90 atoms): 1,011 to 1,684 s each on 16 vCPUs (AMD EPYC).", "rev-vdW-DF2 relaxation of a slab in our DFT code (84 atoms): 26 s on 16 vCPUs (AMD EPYC).", "rev-vdW-DF2 single point on a slab in our DFT code, with a search for lower electronic states, 3 runs (84 to 90 atoms): 15 to 495 s each on 16 vCPUs (AMD EPYC).", "r²SCAN+rVV10 single point on a slab in our DFT code, with a search for lower electronic states, 2 runs (84 to 90 atoms): 90 to 597 s each on 16 vCPUs (AMD EPYC).", "optB88-vdW single point on a slab in our DFT code, with a search for lower electronic states, 2 runs (84 to 90 atoms): 30 to 316 s each on 16 vCPUs (AMD EPYC).", "RPBE single point on a slab in our DFT code, with a search for lower electronic states, 2 runs (84 to 90 atoms): 39 to 261 s each on 16 vCPUs (AMD EPYC, Intel Xeon).", "searches for saddles and their ends with a learned potential, and not DFT (90 atoms): 25 s on one shared H100.", "rev-vdW-DF2 force constants of an adsorbate by finite differences in our DFT code (90 atoms): 632 s on 16 vCPUs (AMD EPYC)."]}